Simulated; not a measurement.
{"formula": "PdSnSe4", "space_group": "P2/m", "property": "Bader charges", "method": {"name": "r²SCAN+rVV10, with Bader's analysis of the density", "program": "our DFT code", "known_error": "In our tests on over 100 crystals, our DFT code's and VASP's mean charges of an element differed by 0.01 e in the median, and by about 0.3 e at most, in perchlorates, where our DFT code's match a calculation with all the electrons."}, "notes": ["Sites are numbered by element in the order of the structure's list, and are given only where an element's atoms differ by 0.05 e or more.", "A Bader charge is not an oxidation state: in a salt it's usually smaller, and in an alloy it also counts how the atoms share the space.", "Our own script averages the atoms' charges, and gives any maximum of the density on a bond between two like atoms of a non-metal or metalloid to those atoms.", "Electrons between the atoms, as in an electride, count as an atom's unless the density has a maximum there.", "The values leave out spin–orbit coupling."], "caution": "The crystal's structure or ground state is in some doubt; see the notes after the results.", "structure": {"cell": {"a": 5.611, "b": 3.795, "c": 6.514, "beta": 91.38}, "sites": [["Pd", "1a", 0, 0, 0], ["Sn", "1f", 0, 0.5, 0.5], ["Se", "2m", 0.2702, 0, 0.3214], ["Se", "2n", 0.2434, 0.5, 0.857]], "relaxed_in": "r²SCAN+rVV10", "starting_structure": "a calculated one from the Alexandria database"}, "values": {"mean_charges_e": {"Pd": 0.32, "Sn": 1.34, "Se": -0.41}, "charges_of_unlike_sites_e": {"Se1": -0.52, "Se2": -0.31}, "mean_basin_volumes_Å3": {"Pd": 15.8, "Sn": 16.8, "Se": 26.5}}, "ground_state": {"method": "r²SCAN+rVV10", "program": "our DFT code", "energy_above_hull_meV_per_atom": 7, "magnetic_order": "none"}, "notes_on_the_results": {"notes": ["The remaining notes are on the crystal's structure and ground state.", "The crystal lies 7 meV per atom above another structure of this formula, one from OQMD in space group C2/m."]}, "run_times": {"this_property": ["Our DFT code, r²SCAN+rVV10 single point with Bader charges (6 atoms, 648 k-points): 15 s on 16 vCPUs (AMD EPYC)."]}}